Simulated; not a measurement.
{"formula": "MgRhCuGa", "space_group": "F-43m", "property": "Bader charges", "method": {"name": "r²SCAN, with Bader's analysis of the density", "program": "our DFT code", "known_error": "In our tests on over 100 crystals, our DFT code's and VASP's mean charges of an element differed by 0.01 e in the median, and by about 0.3 e at most, in perchlorates, where our DFT code's match a calculation with all the electrons."}, "notes": ["A Bader charge is not an oxidation state: in a salt it's usually smaller, and in an alloy it also counts how the atoms share the space.", "Our own script averages the atoms' charges, and gives any maximum of the density on a bond between two like atoms of a non-metal or metalloid to those atoms.", "Electrons between the atoms, as in an electride, count as an atom's unless the density has a maximum there."], "structure": {"cell": {"a": 6.055}, "sites": [["Mg", "4a", 0, 0, 0], ["Rh", "4c", 0.25, 0.25, 0.25], ["Cu", "4d", 0.75, 0.75, 0.75], ["Ga", "4b", 0.5, 0.5, 0.5]], "relaxed_in": "r²SCAN", "starting_structure": "a calculated one from the Alexandria database"}, "values": {"mean_charges_e": {"Mg": 1.6, "Rh": -1.37, "Cu": -0.39, "Ga": 0.16}, "mean_basin_volumes_Å3": {"Mg": 5.1, "Rh": 21.5, "Cu": 14.8, "Ga": 14.1}}, "ground_state": {"method": "r²SCAN", "program": "our DFT code", "energy_above_hull_meV_per_atom": 109, "magnetic_order": "none"}, "run_times": {"this_property": ["Our DFT code, r²SCAN single point with Bader charges (4 atoms, 16×16×16 k-mesh): 24 s on 4 vCPUs (Intel Xeon)."]}}